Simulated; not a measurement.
{"formula": "Ta3I7", "space_group": "Cmce", "property": "effective masses", "method": {"name": "r²SCAN+rVV10 without spin–orbit coupling or phonons, as the bare bands' conductivity masses, averaged over each edge's carriers at 300 K", "program": "The DFT code and BoltzTraP2 26.3.1"}, "notes": ["The layers lie in the ac plane.", "A carrier's mass is the harmonic mean over directions.", "The distance to the next band is the least at one k-point, among the states within 0.1 eV of the edge.", "A density-of-states mass gives the effective density of states at 300 K, and can lie under the conductivity mass where a band isn't parabolic.", "Spin–orbit coupling on its heavy atoms can change the masses markedly.", "Coordinates of k are in the reciprocal axes of the conventional cell."], "caution": "Some of these results are doubtful; see the notes after them.", "values": {"electron_mass_mₑ": 3.9, "electron_masses_by_direction_mₑ": {"along a": 2.5, "along c": 4.8, "along b": 5.8}, "electron_mass_within_layers_mₑ": 3.3, "electron_density_of_states_mass_mₑ": 6.0, "effective_density_of_conduction_states_at_300_K_per_cm3": 3.7e+20, "conduction_bottom_at": "near k = (0.45, 0, 0)", "distance_to_the_next_conduction_band_eV": 0.0, "hole_mass_mₑ": 3.6, "hole_masses_by_direction_mₑ": {"along a": 2.4, "along b": 3.4, "along c": 8.8}, "hole_mass_within_layers_mₑ": 3.7, "hole_density_of_states_mass_mₑ": 2.9, "effective_density_of_valence_states_at_300_K_per_cm3": 1.2e+20, "valence_top_at": "Γ", "distance_to_the_next_valence_band_eV": 0.0}, "structure": {"cell": {"a": 15.112, "b": 14.583, "c": 12.603}, "sites": [["Ta", "8f", 0, 0.1051, 0.0727], ["Ta", "16g", 0.1026, 0.0542, 0.8949], ["I", "8d", 0.2577, 0, 0], ["I", "8e", 0.25, 0.3588, 0.25], ["I", "8f", 0, 0.135, 0.734], ["I", "16g", 0.1229, 0.0967, 0.24], ["I", "16g", 0.1234, 0.2291, 0.9859]], "relaxed_in": "r²SCAN+rVV10", "starting_structure": "a measured one from the Crystallography Open Database"}, "ground_state": {"method": "r²SCAN+rVV10", "program": "dft", "energy_above_hull_meV_per_atom": 0, "magnetic_order": "none"}, "notes_on_the_results": {"notes": ["A check of the slopes at some points suggests that the interpolation makes the electrons about 8% too heavy.", "The remaining notes are on the crystal's structure and ground state.", "At its size, the gap in r²SCAN+rVV10 is typically 20 to 40% too narrow, by our tests, and can be under half the real one."], "on_the_method": {"known_error": "We have no test on bands as narrow as its electrons' and holes', whose masses depend strongly on the functional, and whose real carriers often hop as small polarons."}}, "run_times": {"this_property": ["r²SCAN+rVV10 single point with band energies, 7 runs (40 atoms, 3×3×3 k-mesh): from 31 s (bands at 5 k-points) to 9.7 min (bands at 320 k-points) on 16 vCPUs (Intel Xeon), summing to 30 min.", "BoltzTraP2, band interpolation and Boltzmann transport (40 atoms, 6 bands, 294 irreducible k-points): 3 s on 4 vCPUs (Intel Xeon).", "Together these used 7.9 vCPU-hours."]}}